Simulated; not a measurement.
{"formula": "Ga2O3", "space_group": "P6_3/mmc", "property": "spin–orbit splittings at the band edges", "method": {"name": "r²SCAN with spin–orbit coupling", "program": "dft", "known_error": "In our tests on 11 semiconductors with no atom heavier than tellurium, r²SCAN's split-off energies were typically 5% under the measured ones (in Carrier and Wei, arXiv:cond-mat/0403409), while its gaps are usually too narrow, and its spin splittings have had only one test against measurement (Sakano et al., arXiv:1205.3005)."}, "notes": ["The bands, and so the gap, were made self-consistent with spin–orbit coupling, with no atom moved.", "The crystal has an inversion, which with time reversal keeps every level twofold, so no band's spins are split.", "The remaining notes are on the crystal's structure and ground state.", "The gap in r²SCAN is typically 20 to 30% too narrow, by our tests."], "caution": "The crystal's structure or ground state is in some doubt; see the notes after the results.", "structure": {"cell": {"a": 3.144, "c": 11.899}, "sites": [["Ga", "2a", 0, 0, 0], ["Ga", "2c", "1/3", "2/3", 0.25], ["O", "2b", 0, 0, 0.25], ["O", "4f", "1/3", "2/3", 0.0808]], "relaxed_in": "r²SCAN", "starting_structure": "a calculated one from the Alexandria database"}, "values": {"r²SCAN_gap_without_the_coupling_eV": 2.85, "r²SCAN_gap_with_the_coupling_eV": 2.85, "valence_top_at": "Γ", "conduction_bottom_at": "Γ", "valence_spin_splitting_meV": 0, "valence_spin_splitting_coefficient_α_eV_Å": 0, "conduction_spin_splitting_meV": 0, "conduction_spin_splitting_coefficient_α_eV_Å": 0}, "measured": ["Measured on Ga2O3 (phase not stated): band gap 4.8 eV (native surface oxide on Ga).", "Measured on Ga2O3 (beta, monoclinic, C2/m): band gap 4.6 eV (powder, 300 K, diffuse reflectance)."], "ground_state": {"method": "r²SCAN", "program": "dft", "energy_above_hull_meV_per_atom": 82, "magnetic_order": "none"}, "notes_on_the_results": {"notes": ["Without the coupling, neither edge is a threefold level that lies clear of the other bands, so no split-off energy is given.", "The remaining notes are on the crystal's structure and ground state.", "The crystal lies 82 meV per atom above another structure of this formula, a measured one (COD 2004987) in space group C2/m."]}, "run_times": {"this_property": ["r²SCAN+SOC single point with band energies (10 atoms, 98 k-points, with a search for the band edges over many further k-points): 10 s on 16 vCPUs (AMD EPYC)."]}}